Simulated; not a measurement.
{"formula": "Hf2PdCu", "space_group": "P4/mmm", "property": "relaxed structure and formation energy", "method": {"name": "r²SCAN", "program": "dft", "known_error": "On alloys and other crystals with few anions or none in our tests, it missed measured formation enthalpies by 0.05 eV per atom and volumes by 1.5% on average. Its competing phases and elements may have used any of our builds. Put on one zero, their energies agreed within 0.13 meV per atom in nine of ten, but about one magnetic run in fifty ended in another state."}, "notes": ["A learned potential took the relaxation's first steps, and DFT finished it. No distortion of lower symmetry was looked for, except any that an order of spins or orbitals brings, so the crystal may be unstable against one.", "The values with spin–orbit coupling rest on a further run, with no atom moved. All the others leave it out.", "The hull is built from a list of measured and predicted phases of these elements, in the same method. Most of those were relaxed by a learned potential and then loosely by DFT, which in a few left the potential's cell as it was.", "In our tests the cohesive energies of 22 transition metals missed by 0.4 eV per atom on average, and a compound carries its elements' errors in proportion.", "The states at the Fermi level are averaged over about 0.1 eV.", "The formation energy is relative to hcp Hf, fcc Pd (ferromagnetic in r²SCAN, unlike the real metal; the moments lower that metal by about 10 meV per Pd atom) and fcc Cu.", "Our list of phases has no other structure of this formula, so none was compared."], "values": {"formation_energy_eV_per_atom": -0.355, "energy_above_hull_meV_per_atom": 86, "cohesive_energy_eV_per_atom": 5.54, "band_gap_eV": 0.0, "states_at_fermi_level_per_eV_per_atom": 0.91, "unenhanced_sommerfeld_coefficient_mJ_per_K2_per_mol_of_atoms": 2.14, "density_g_per_cm3": 12.6, "volume_Å3_per_atom": 17.37, "magnetic_order": "none", "formation_energy_with_spin_orbit_eV_per_atom": -0.359, "band_gap_with_spin_orbit_eV": 0.0, "states_at_fermi_level_with_spin_orbit_per_eV_per_atom": 0.89, "dimensions_of_bonding": 3, "is_polar": false, "nearest_neighbours_Å": {"Hf–Cu": 2.8, "Hf–Pd": 2.85}, "neighbours": {"Hf": "4 Cu at 2.80 Å, 4 Pd at 2.85 Å and 6 Hf (1 at 3.14, 4 at 3.27 and 1 at 3.34 Å)", "Pd": "8 Hf at 2.85 Å, 2 Cu at 3.24 Å and 4 Pd at 3.27 Å", "Cu": "8 Hf at 2.80 Å, 2 Pd at 3.24 Å and 4 Cu at 3.27 Å"}, "lowest_mixture_of_other_formulas": [{"formula": "Hf2Pd", "space_group": "I4/mmm", "share_of_atoms": 0.441, "formation_energy_eV_per_atom": -0.514, "structure_is_from": "the Materials Project"}, {"formula": "HfPdCu", "space_group": "I4mm", "share_of_atoms": 0.309, "formation_energy_eV_per_atom": -0.541, "structure_is_from": "Alexandria"}, {"formula": "Hf7Cu10", "space_group": "Cmce", "share_of_atoms": 0.25, "formation_energy_eV_per_atom": -0.19, "structure_is_from": "the Materials Project"}], "energy_above_that_mixture_meV_per_atom": 86}, "structure": {"cell": {"a": 3.275, "c": 6.478}, "sites": [["Hf", "2g", 0, 0, 0.2576], ["Pd", "1c", 0.5, 0.5, 0], ["Cu", "1d", 0.5, 0.5, 0.5]], "relaxed_in": "r²SCAN", "before_relaxation": {"source": "a calculated one from the Alexandria database", "space_group": "P4/mmm", "cell": {"a": 3.318, "c": 6.42}, "sites": [["Hf", "2g", 0, 0, 0.2564], ["Pd", "1c", 0.5, 0.5, 0], ["Cu", "1d", 0.5, 0.5, 0.5]]}}, "notes_on_the_results": {"notes": ["No lower state came from starting with parallel or opposed spins."]}, "run_times": {"relaxation_and_ground_state": ["The learned potential PET-MAD, first guess at the structure, which DFT may not use (4 atoms): 12 s on 4 vCPUs (AMD EPYC).", "r²SCAN single point, 11 runs: from 6 s (4 atoms, 486 k-points, light settings) to 18 s (8 atoms, 256 k-points, spin-polarised, light settings) on 4 vCPUs (AMD EPYC), summing to 2.2 min.", "r²SCAN relaxation (4 atoms, 512 k-points, 6 steps): 17 s on 4 vCPUs (AMD EPYC).", "r²SCAN relaxation (4 atoms, 2,800 k-points, 5 steps): 13 s on 16 vCPUs (AMD EPYC).", "r²SCAN single point with band energies (4 atoms, 600 k-points, bands at 269 k-points): 14 s on 4 vCPUs (AMD EPYC).", "r²SCAN single point with density of states (4 atoms, 2,000 k-points): 22 s on 4 vCPUs (AMD EPYC).", "r²SCAN+SOC single point with density of states (4 atoms, 2,000 k-points): 18 s on 16 vCPUs (AMD EPYC).", "Together these used 21 vCPU-minutes."]}}